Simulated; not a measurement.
{"material": "amorphous Zr₉₀Hf₁₀ oxynitride with 9% N", "family": "amorphous high-κ oxides", "design": {"base": "Zr", "second": "Hf", "second_percent": 10, "third": null, "third_percent": 0, "fourth": null, "fourth_percent": 0, "nitrogen": 9}, "nominal_atomic_percent": {"Hf": 3.43, "N": 5.91, "O": 59.77, "Zr": 30.89}, "method": "One cell of this glass, which learned potentials quenched from the melt and DFT then relaxed. One cell's values scatter about the glass's. Springs kept the hot anions from pairing. So fast a quench leaves more disorder than a real glass has, and the composition may really crystallise or unmix. VASP then calculated the cells in r²SCAN+rVV10 at one k-point, without spin. A cell counts as relaxed if no force is over 0.15 eV/Å. A learned potential proposes how the ions follow a strain or a field, and directions in which it slides are pinned. That can leave one cell's modulus a fifth too high. The moduli are Voigt's averages, an upper bound. Neighbours are counted within 1.32 times the cation's usual distance to its three nearest anions, and their means are over the cations. The mean bond length averages each kind of bond's median. The formation energy is from the elements' crystals and molecules, whose runs had their own cutoff and k-meshes, with no correction. The electrons' responses are plain r²SCAN's. The spectrum is of independent electrons on a finer mesh, with the empty bands raised by HSE06's shift. Tauc's line is fitted where α is 30,000 to 200,000 per cm, and no gap is given where it ends well below the cells' lowest transitions. The index is at 633 nm, from ε∞ in a finite field, with that spectrum's dispersion.", "check_against_measurements": {"summary": "Against measurements on dense films and bulk glasses of oxides and oxynitrides, this method's mean error, and its root-mean-square error in a change, were: density 1% low and 5% (45 cases); Young's modulus 18% low and 21% (29 cases); index 1% high and 3% (34 cases); dielectric constant κ 3% low and 37% (76 cases); Tauc gap 13% low and 23% (31 cases, and 1 with no value). Over amorphous materials of all sorts, they were 1% high and 2% for 50 bond lengths, and 1% high and 13% for 53 coordination numbers. No formation energy or thermal conductivity was compared.", "properties": {"density": {"bar": "met", "least_change_taken_as_resolved": "12%"}, "Young's modulus": {"bar": "missed, with an error in a change of 21% (23% among films), against a bar of 11% and 64% for predicting no change", "least_change_taken_as_resolved": "26%"}, "refractive index": {"bar": "missed, with an error in a change of 4.1% among films, against a bar of 3.5% and 19% for predicting no change", "least_change_taken_as_resolved": "7%"}, "dielectric constant κ": {"bar": "missed, with an error in a change of 37% (45% among films), against a bar of 15% and 90% for predicting no change", "least_change_taken_as_resolved": "57%"}, "Tauc gap": {"bar": "missed, with an error in a change of 23%, against a bar of 9% and 39% for predicting no change", "least_change_taken_as_resolved": "26%"}, "mean bond length": {"bar": "missed, with an error in a change of 2.7% among films, against a bar of 2% and 22% for predicting no change", "least_change_taken_as_resolved": "4%"}, "mean coordination number": {"bar": "missed, with an error in a change of 13% (15% among films), against a bar of 10% and 69% for predicting no change", "least_change_taken_as_resolved": "17%"}}}, "known_limit": "In the comparison with measurements, five of nine films with much La or Zr had a calculated κ of 1.6 to 1.8 times the measured one, though two of LaLuO₃ had a third too little. So a rise in κ that comes from adding either may not be real.", "atoms_in_the_cell": {"Hf": 3, "N": 6, "O": 59, "Zr": 31}, "density_g_per_cm3": 5.786, "youngs_modulus_gpa": 129.169, "mean_coordination": 6.412, "mean_bond_length_angstrom": 2.141, "formation_energy_ev_per_atom": -3.44, "static_dielectric_constant": 22.902, "refractive_index": 2.254, "tauc_gap_ev": 3.866, "bulk_modulus_gpa": 125.158, "shear_modulus_gpa": 48.633, "electronic_dielectric_constant": 4.859, "hse06_gap_between_levels_at_gamma_ev": 3.729, "failures": [], "structure_from_the_learned_potential": {"cubic_cell_side_angstrom": 10.862, "positions_angstrom": {"Hf": [[5.993, 1.93, 7.13], [2.172, 5.745, 3.677], [8.126, 10.149, 2.209]], "N": [[10.145, 9.454, 2.172], [7.379, 3.068, 8.305], [9.529, 6.171, 0.486], [1.171, 6.787, 2.035], [0.501, 5.04, 4.53], [8.693, 6.102, 3.462]], "O": [[6.208, 0.823, 9.305], [1.77, 10.029, 3.977], [4.435, 9.607, 5.235], [3.861, 1.267, 4.71], [3.785, 5.311, 4.996], [4.504, 2.452, 10.765], [3.553, 7.437, 1.354], [10.468, 1.332, 10.437], [8.705, 7.795, 6.526], [3.683, 10.15, 9.472], [2.582, 8.912, 6.859], [9.577, 8.497, 10.092], [10.242, 2.594, 8.134], [6.877, 0.998, 2.594], [10.21, 10.007, 6.333], [3.322, 6.149, 7.389], [4.069, 5.183, 10.407], [4.414, 0.683, 7.289], [10.341, 5.325, 7.24], [1.074, 5.205, 9.648], [8.845, 0.299, 8.223], [6.958, 5.326, 0.209], [5.119, 8.171, 7.807], [5.744, 6.598, 2.745], [3.205, 4.193, 2.686], [4.073, 9.713, 2.48], [5.089, 3.416, 6.058], [9.379, 2.824, 5.48], [0.196, 10.183, 8.918], [10.526, 7.965, 4.356], [7.898, 5.33, 6.021], [9.06, 0.379, 3.813], [8.403, 6.182, 8.742], [0.265, 7.851, 8.08], [1.505, 9.576, 0.492], [2.768, 7.591, 4.196], [5.872, 5.588, 8.441], [9.087, 3.18, 2.63], [4.496, 1.743, 2.385], [7.194, 2.762, 0.216], [2.472, 7.431, 9.768], [9.551, 3.654, 10.301], [6.386, 3.713, 3.717], [6.555, 9.362, 3.29], [6.62, 1.259, 5.327], [5.915, 7.014, 5.552], [7.788, 8.231, 1.405], [2.134, 3.023, 8.349], [1.556, 3.943, 0.764], [2.086, 1.601, 10.607], [1.979, 0.429, 7.766], [2.38, 3.221, 5.451], [1.273, 2.083, 2.883], [8.384, 0.193, 0.408], [0.771, 1.045, 5.5], [7.415, 8.641, 8.714], [5.842, 10.137, 0.536], [5.66, 7.8, 10.465], [4.609, 3.102, 8.351]], "Zr": [[5.903, 1.274, 0.78], [9.361, 9.099, 8.005], [3.939, 7.579, 5.836], [5.228, 10.825, 3.8], [3.444, 1.488, 9.026], [8.556, 1.736, 9.687], [1.938, 9.157, 8.753], [2.658, 2.434, 1.529], [5.658, 9.722, 9.345], [0.558, 2.956, 4.517], [9.815, 6.326, 5.277], [8.893, 3.926, 7.19], [3.357, 4.171, 6.939], [10.84, 0.81, 7.376], [5.419, 8.253, 1.737], [0.72, 3.092, 9.901], [4.361, 3.236, 4.145], [2.245, 5.913, 0.427], [2.204, 8.75, 2.277], [6.995, 6.998, 7.292], [10.5, 10.201, 0.145], [8.62, 4.398, 1.045], [7.807, 7.21, 10.515], [6.795, 5.722, 4.112], [8.015, 2.172, 3.973], [2.845, 10.819, 5.875], [5.885, 3.997, 9.821], [10.426, 6.326, 9.102], [4.314, 6.753, 9.146], [9.906, 7.301, 2.223], [10.674, 10.012, 4.316]]}}, "structure_relaxed_by_dft": {"cubic_cell_side_angstrom": 10.802, "positions_angstrom": {"Hf": [[6.011, 1.903, 7.179], [2.211, 5.583, 3.746], [8.075, 10.07, 2.21]], "N": [[10.093, 9.377, 2.171], [7.315, 3.124, 8.339], [9.494, 6.132, 0.484], [1.19, 6.685, 2.075], [0.385, 4.996, 4.415], [8.586, 5.999, 3.368]], "O": [[6.409, 0.871, 9.413], [1.745, 9.956, 3.964], [4.39, 9.503, 5.185], [3.848, 1.236, 4.868], [3.999, 5.355, 4.911], [4.469, 2.392, 10.733], [3.52, 7.399, 1.261], [10.4, 1.333, 10.443], [8.658, 7.806, 6.493], [3.59, 10.073, 9.503], [2.567, 8.795, 6.805], [9.555, 8.426, 9.983], [10.133, 2.643, 8.172], [6.845, 0.977, 2.612], [10.227, 10.006, 6.278], [3.303, 6.063, 7.323], [4.034, 5.129, 10.338], [4.755, 0.395, 7.579], [10.319, 5.365, 7.172], [1.029, 5.154, 9.589], [8.788, 0.39, 8.09], [6.942, 5.318, 0.238], [5.074, 8.104, 7.731], [5.688, 6.548, 2.654], [3.265, 4.194, 2.592], [4.029, 9.639, 2.492], [5.062, 3.34, 6.03], [9.23, 2.779, 5.564], [0.2, 10.242, 8.846], [10.433, 7.917, 4.347], [7.824, 5.325, 5.983], [8.981, 0.379, 3.816], [8.386, 6.1, 8.674], [0.258, 7.897, 7.957], [1.481, 9.461, 0.484], [2.725, 7.488, 4.168], [5.84, 5.578, 8.419], [9.307, 3.128, 2.829], [4.468, 1.7, 2.467], [7.163, 2.801, 0.342], [2.371, 7.345, 9.668], [9.486, 3.625, 10.389], [6.398, 3.662, 3.661], [6.513, 9.294, 3.288], [6.579, 1.217, 5.331], [5.959, 7.096, 5.48], [7.712, 8.186, 1.37], [2.062, 2.968, 8.208], [1.514, 3.905, 0.778], [2.059, 1.583, 10.51], [2.024, 0.43, 7.583], [2.394, 3.473, 5.151], [1.317, 1.996, 2.789], [8.359, 0.18, 0.449], [0.722, 1.17, 5.366], [7.364, 8.637, 8.657], [5.778, 10.081, 0.506], [5.617, 7.766, 10.355], [4.57, 2.995, 8.307]], "Zr": [[5.906, 1.253, 0.788], [9.297, 9.144, 7.932], [3.955, 7.487, 5.785], [5.202, 10.752, 3.81], [3.359, 1.43, 8.947], [8.49, 1.762, 9.686], [1.896, 9.112, 8.678], [2.701, 2.422, 1.477], [5.592, 9.771, 9.187], [0.264, 2.942, 4.216], [9.728, 6.275, 5.235], [8.819, 3.998, 7.238], [3.315, 4.112, 6.857], [10.774, 0.934, 7.251], [5.372, 8.232, 1.673], [0.676, 3.084, 9.864], [4.332, 3.168, 4.113], [2.213, 5.848, 0.444], [2.19, 8.631, 2.268], [6.952, 6.996, 7.249], [10.456, 10.159, 0.14], [8.58, 4.414, 1.188], [7.751, 7.17, 10.434], [6.663, 5.703, 4.08], [7.906, 2.154, 4.026], [2.718, 10.612, 5.704], [5.839, 3.998, 9.822], [10.408, 6.38, 9.032], [4.264, 6.738, 9.103], [9.887, 7.223, 2.221], [10.567, 9.965, 4.265]]}}, "run_times": ["melt and quench on the learned potential PET-MAD-S 1.6 (with VASP's single points, to correct its pressure), 6 runs (99 to 102 atoms): 6,177 to 6,622 s each on 4 vCPUs (AMD EPYC).", "r²SCAN+rVV10 relaxation in VASP, 6 runs (99 to 102 atoms): 284 to 1,037 s each on 16 vCPUs (AMD EPYC, Intel Xeon).", "r²SCAN response to a field in VASP, 4 runs (99 to 102 atoms): 997 to 2,695 s each on 16 vCPUs (AMD EPYC, Intel Xeon).", "r²SCAN+rVV10 force constants in VASP, 4 runs (99 to 102 atoms): 444 to 641 s each on 16 vCPUs (AMD EPYC, Intel Xeon).", "r²SCAN+rVV10 elastic constants in VASP, 6 runs (99 to 102 atoms): 710 to 1,204 s each on 16 vCPUs (AMD EPYC, Intel Xeon).", "HSE06 levels in VASP, 4 runs (99 to 102 atoms): 239 to 364 s each on 16 vCPUs (AMD EPYC, Intel Xeon).", "r²SCAN optical spectrum in VASP, 4 runs (99 to 102 atoms): 588 to 996 s each on 16 vCPUs (AMD EPYC)."]}